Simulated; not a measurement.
{"formula": "CsNaPdH2", "space_group": "I4mm", "property": "band gap", "method": {"name": "HSE06, without phonons or spin–orbit coupling, but for the values that name the coupling", "program": "dft", "known_error": "In our tests on nine compounds of Pd, Pt or Ir without moments, none an oxide, fluoride or chloride, HSE06 missed the measured gap by 0.3 eV on average, either way."}, "notes": ["HSE06's band edges were sought on its k-mesh, at points where the ground state's bands lie at or near their edges, and where its own levels pointed to a narrower gap. So a place that symmetry doesn't fix is usually taken from those bands, and is only rough.", "Coordinates of k are in the reciprocal axes of the conventional cell."], "values": {"band_gap_eV": 0.81, "gap_type": "indirect", "valence_top_at": "zone-boundary point k = (0.5, 0.5, 0)", "conduction_bottom_at": "near k = (0.49, 0, 0.03)", "least_direct_gap_eV": 1.61, "least_direct_gap_at": "near k = (0.49, 0, 0.03)", "band_gap_with_spin_orbit_eV": 0.79}, "structure": {"cell": {"a": 3.94, "c": 14.491}, "sites": [["Cs", "2a", 0, 0, 0], ["Na", "2a", 0, 0, 0.2448], ["Pd", "2a", 0, 0, 0.6762], ["H", "2a", 0, 0, 0.56], ["H", "2a", 0, 0, 0.7909]], "relaxed_in": "r²SCAN", "starting_structure": "a calculated one from the Open Quantum Materials Database"}, "ground_state": {"method": "r²SCAN", "program": "dft", "energy_above_hull_meV_per_atom": 81, "band_gap_eV": 0.62, "magnetic_order": "none"}, "notes_on_the_results": {"notes": ["The gap with spin–orbit coupling is HSE06's, less the 0.02 eV that the coupling takes from the gap in r²SCAN on this structure."]}, "run_times": {"this_property": ["HSE06 single point with band energies (5 atoms, 147 k-points, bands at 4 k-points): 11 s on 16 vCPUs (Intel Xeon).", "HSE06 single point (5 atoms, 147 k-points): 11 s on 16 vCPUs (Intel Xeon).", "r²SCAN+SOC single point with band energies (5 atoms, 147 k-points, with a search for the band edges over many further k-points): 14 s on 16 vCPUs (Intel Xeon).", "Together these used 9.6 vCPU-minutes.", "Of these, the runs added for a study of the band edges with spin–orbit coupling (methods run: r²SCAN+SOC) used 3.7 vCPU-minutes.", "A calculation may also rest on runs that weren't added for it."]}}